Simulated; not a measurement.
{"formula": "Na3NbF7", "space_group": "Cm", "property": "relaxed structure and formation energy", "method": {"name": "r²SCAN", "program": "dft", "known_error": "On oxides and halides in our tests, it missed measured formation enthalpies by 0.07 eV per atom and volumes by 1% on average. Its competing phases and elements may have used any of our builds. Put on one zero, their energies agreed within 0.13 meV per atom in nine of ten, but about one magnetic run in fifty ended in another state."}, "notes": ["A learned potential took the relaxation's first steps, and DFT finished it. No distortion of lower symmetry was looked for, except any that an order of spins or orbitals brings, so the crystal may be unstable against one.", "The hull is built from a list of measured and predicted phases of these elements, in the same method. Most of those were relaxed by a learned potential and then loosely by DFT, which in a few left the potential's cell as it was.", "In our tests the cohesive energies of 22 transition metals missed by 0.4 eV per atom on average, and a compound carries its elements' errors in proportion.", "A label such as Na1 counts that element's sites, in the structure's order.", "The formation energy is relative to bcc Na, bcc Nb and F₂ molecules.", "Our list of phases has no other structure of this formula, so none was compared.", "r²SCAN can choose the wrong magnetic order, or give one to a crystal that really has none."], "caution": "Some of these results are doubtful; see the notes after them.", "structure": {"cell": {"a": 7.455, "b": 7.845, "c": 6.102, "beta": 123.83}, "sites": [["Na", "2a", 0, 0, 0], ["Na", "4b", 0.0279, 0.2716, 0.5732], ["Nb", "2a", 0.4773, 0, 0.0371], ["F", "2a", 0.1526, 0, 0.7628], ["F", "2a", 0.3591, 0, 0.2778], ["F", "2a", 0.6572, 0, 0.8826], ["F", "4b", 0.1811, 0.3382, 0.3244], ["F", "4b", 0.3982, 0.2322, 0.8457]], "relaxed_in": "r²SCAN", "before_relaxation": {"source": "a calculated one from the Alexandria database", "space_group": "Cm", "cell": {"a": 7.648, "b": 7.924, "c": 6.245, "beta": 124.14}, "sites": [["Na", "2a", 0, 0, 0], ["Na", "4b", 0.0253, 0.2709, 0.5692], ["Nb", "2a", 0.4745, 0, 0.0328], ["F", "2a", 0.1482, 0, 0.7623], ["F", "2a", 0.3584, 0, 0.269], ["F", "2a", 0.66, 0, 0.888], ["F", "4b", 0.177, 0.3333, 0.3142], ["F", "4b", 0.3956, 0.2306, 0.8384]]}}, "values": {"formation_energy_eV_per_atom": -3.163, "energy_above_hull_meV_per_atom": 8, "cohesive_energy_eV_per_atom": 4.6, "band_gap_eV": 0.66, "gap_is_direct": false, "least_direct_gap_eV": 0.71, "density_g_per_cm3": 3.3, "volume_Å3_per_atom": 13.47, "magnetic_order": "ferromagnetic", "kind_of_order_is_decided_in_this_method": false, "net_moment_μB_per_formula_unit": 1.0, "dimensions_of_bonding": 3, "is_polar": true, "nearest_neighbours_Å": {"Nb–F": 2.01, "Na–F": 2.23}, "neighbours": {"Na1": "5 F at 2.23 to 2.28 Å", "Na2": "7 F at 2.32 to 2.41 Å", "Nb": "7 F at 2.01 to 2.09 Å", "F1, F2, F3 and F5": "1 Nb at 2.02 to 2.09 Å and 3 Na at 2.23 to 2.38 Å", "F4": "1 Nb at 2.01 Å and 2 Na at 2.32 and 2.41 Å"}, "shortest_distances_of_other_pairs_Å": {"Na–Nb": 3.44, "Na–Na": 3.46}, "lowest_mixture_of_other_formulas": [{"formula": "Na3NbF8", "space_group": "C2/c", "share_of_atoms": 0.873, "formation_energy_eV_per_atom": -3.264, "structure_is_by_analogy": true}, {"formula": "NaF", "space_group": "Fm-3m", "share_of_atoms": 0.109, "formation_energy_eV_per_atom": -2.951, "structure_is_from": "the Materials Project"}, {"formula": "Nb", "share_of_atoms": 0.018}], "energy_above_that_mixture_meV_per_atom": 8}, "notes_on_the_results": {"notes": ["Another state ties with parallel spins, which are shown by convention.", "The lowest orders that were compared lie within 1 meV per magnetic atom of each other, so in this method the crystal would order only below about 10 K, if at all, unless other pairs of spins couple more strongly.", "Through its 5 F, Na1 shares edges with 4 Na and 1 Nb, and corners with 2 Na (Na–F–Na 119°) and 3 Nb. Through its 7 F, Na2 shares edges with 5 Na and 3 Nb, and corners with 2 Na and 1 Nb. Through its 7 F, Nb shares edges with 7 Na, and corners with 5 Na.", "The relaxed crystal is itself among the listed phases, one from Alexandria.", "The magnetic order is undecided, since the lowest states are too close to rank with confidence.", "The gap depends on the order: in r²SCAN and on the same k-points, another state, with opposed spins and no net moment, has a gap that is 0.05 eV wider.", "The band gap is indirect, from the zone-boundary point k = (1, 0, −0.5) to Γ. Both edges of the gap belong to the majority spin. The least direct gap within one spin lies at a point near k = (0.65, 0, −0.19). Here k is in the reciprocal axes of the conventional cell.", "Without a U, the gap in r²SCAN of a compound with moments on an open d shell can be several times too narrow."]}, "run_times": {"relaxation_and_ground_state": ["The learned potential PET-MAD, first guess at the structure, which DFT may not use (11 atoms): 11 s on 4 vCPUs (Intel Xeon).", "r²SCAN single point, 7 runs: from 10 s (11 atoms, 80 k-points, light settings) to 24 s (22 atoms, 40 k-points, spin-polarised, light settings) on 4 vCPUs (Intel Xeon), summing to 2.3 min.", "r²SCAN single point, 7 runs (spin-polarised): from 6 s (22 atoms, 40 k-points, light settings) to 35 s (22 atoms, 144 k-points) on 16 vCPUs, summing to 96 s.", "r²SCAN relaxation (11 atoms, 128 k-points, spin-polarised, 7 steps): 8 s on 16 vCPUs (AMD EPYC).", "r²SCAN single point with band energies, 2 runs (11 atoms, 288 k-points, spin-polarised): 11 s (bands at 22 k-points) and 20 s (bands at 242 k-points) on 16 vCPUs (Intel Xeon).", "Together these used 46 vCPU-minutes."]}}